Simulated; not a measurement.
{"formula": "BaLaAg2", "space_group": "P2_1/m", "property": "Bader charges", "method": {"name": "r²SCAN, with Bader's analysis of the density", "program": "our DFT code", "known_error": "In our tests on over 100 crystals, our DFT code's and VASP's mean charges of an element differed by 0.01 e in the median, and by about 0.3 e at most, in perchlorates, where our DFT code's match a calculation with all the electrons."}, "notes": ["Sites are numbered by element in the order of the structure's list, and are given only where an element's atoms differ by 0.05 e or more.", "A Bader charge is not an oxidation state: in a salt it's usually smaller, and in an alloy it also counts how the atoms share the space.", "Our own script averages the atoms' charges, and gives any maximum of the density on a bond between two like atoms of a non-metal or metalloid to those atoms.", "Electrons between the atoms, as in an electride, count as an atom's unless the density has a maximum there."], "caution": "The crystal's structure or ground state is in some doubt; see the notes after the results.", "structure": {"cell": {"a": 6.269, "b": 5.026, "c": 8.093, "beta": 95.95}, "sites": [["Ba", "2e", 0.1357, 0.25, 0.1885], ["La", "2e", 0.3643, 0.25, 0.6748], ["Ag", "2e", 0.6091, 0.25, 0.0471], ["Ag", "2e", 0.8552, 0.25, 0.5226]], "relaxed_in": "r²SCAN", "starting_structure": "a calculated one from the Open Quantum Materials Database"}, "values": {"mean_charges_e": {"Ba": 1.08, "La": 1.26, "Ag": -1.17}, "charges_of_unlike_sites_e": {"Ag1": -1.06, "Ag2": -1.28}, "mean_basin_volumes_Å3": {"Ba": 30.8, "La": 28.9, "Ag": 33.6}}, "ground_state": {"method": "r²SCAN", "program": "our DFT code", "energy_above_hull_meV_per_atom": 48, "magnetic_order": "none"}, "notes_on_the_results": {"notes": ["The remaining notes are on the crystal's structure and ground state.", "Another structure of this formula, one from Alexandria in space group P4/mmm, lies 25 meV per atom below the crystal."]}, "run_times": {"this_property": ["Our DFT code, r²SCAN single point with Bader charges (8 atoms, 336 k-points): 20 s on 16 vCPUs (Intel Xeon)."]}}